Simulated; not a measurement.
{"formula": "SrFeF4", "space_group": "C2/c", "property": "refractive index and optical absorption", "method": {"name": "r²SCAN+U by independent particles, moved to HSE06's gap, without excitons, local fields, phonons or spin–orbit coupling", "program": "dft", "known_error": "We have no test on magnets, and in our tests on 54 other crystals with direct gaps over 1.2 eV, it missed the refractive index measured below the gap by 3% on average."}, "notes": ["In a magnet one shift for all transitions is crude, and those within an ion's own shell, which colour many such crystals, are missing.", "The onsets share the error of HSE06's gap. In our tests on 44 magnetic insulators of 3d metals, HSE06 missed the measured gap, mostly an edge of absorption, by 0.7 eV on average, and was usually too wide.", "The remaining notes are on the crystal's structure and ground state.", "In our tests on five chlorides and bromides, the gap in r²SCAN with a U was up to 1.5 eV too narrow. We have tested no fluoride, whose gap may be several eV too narrow.", "r²SCAN+U can choose the wrong magnetic order, or give one to a crystal that really has none.", "With a U, an order of the d orbitals can distort a crystal far more than it really does."], "caution": "The crystal's structure or ground state is in some doubt; see the notes after the results.", "structure": {"cell": {"a": 7.277, "b": 11.537, "c": 5.376, "beta": 130.06}, "sites": [["Sr", "4e", 0, 0.1337, 0.25], ["Fe", "4e", 0, 0.5908, 0.25], ["F", "8f", 0.1381, 0.2926, 0.6337], ["F", "8f", 0.235, 0.472, 0.2185]], "relaxed_in": "r²SCAN+U (U = 2.5 eV on Fe)", "starting_structure": "a calculated one from the Alexandria database"}, "values": {"refractive_index_at_long_wavelengths": 1.5, "electronic_permittivity": 2.24, "refractive_index_at_589_nm": 1.51, "refractive_index_at_589_nm_by_polarisation": {"nearly perpendicular to the ab plane": 1.5, "along b": 1.5, "at 9° from a": 1.52}, "birefringence_at_long_wavelengths": 0.018, "birefringence_at_589_nm": 0.019, "abbe_number": 76, "onset_of_direct_absorption_at_1_per_μm_eV": 4.6, "onset_above_band_gap_eV": 0.76, "onset_of_direct_absorption_at_10_per_μm_eV": 7.89, "direct_absorption_at_589_nm_per_μm": 0, "efficiency_of_an_ideal_solar_cell_0.5_μm_thick_by_direct_absorption_percent": 0.0}, "ground_state": {"method": "r²SCAN+U", "program": "dft", "energy_above_hull_meV_per_atom": 30, "magnetic_order": "ferromagnetic", "kind_of_order_is_decided_in_this_method": false}, "notes_on_the_results": {"notes": ["Every transition is moved up by 0.74 eV, which makes the least direct gap 3.92 eV, as in HSE06. The band gap in HSE06 is 3.84 eV, and without a phonon or the flip of a spin nothing is absorbed between the two.", "The transition across r²SCAN+U's least direct gap, at Γ, is forbidden or nearly so: its Kane energy 2|p|²/m is under 0.01 eV. No transition at that point up to 3.0 eV higher has a mean Kane energy of 1 eV.", "Direct absorption that is under 1 per μm, but can still matter in a thick piece, begins at the least direct gap of 3.92 eV.", "Some polarisation reaches 1 per μm at 4.56 eV, and each has done so by 6.73 eV. But they don't all reach it at once until 6.90 eV.", "Up to 11 eV, the mean ε₂, smoothed by 0.1 eV, has peaks of 1.3 at 9.7 eV and 1.8 at 10.6 eV.", "The remaining notes are on the crystal's structure and ground state.", "The crystal's relaxation began in space group I4_1/a with 12 atoms in the primitive cell, and didn't keep that symmetry.", "The magnetic order is undecided, since the lowest states are too close to rank with confidence.", "The gap depends on the order: in r²SCAN+U and on the same k-points, another state, with opposed spins and no net moment, has a gap that is 0.07 eV wider."]}, "run_times": {"this_property": ["HSE06 single point with band energies (12 atoms, 36 k-points, bands at 5 k-points, spin-polarised): 31 s on 16 vCPUs (AMD EPYC).", "r²SCAN+U single point with independent-particle optics (12 atoms, 224 k-points, 116 bands, k·p interpolation between the k-points, spin-polarised): 47 s on 16 vCPUs (AMD EPYC).", "r²SCAN+U single point with independent-particle optics (12 atoms, 224 k-points, 1 k-point for the optics, 40 empty bands, spin-polarised): 36 s on 16 vCPUs (AMD EPYC).", "Together these used 30 vCPU-minutes."]}}